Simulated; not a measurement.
{"formula": "Mn3Fe5", "space_group": "Pmm2", "property": "magnetic ground state among collinear orders", "method": {"name": "r²SCAN", "program": "dft", "known_error": "On metals of V to Ni other than oxides and halides in our tests, it told rightly whether a magnet has a net moment or is an antiferromagnet in 82 of 96, made strong magnets' net moments 14% too large on average, and gave moments to 13 of 22 that have no magnetic order. Its competing phases and elements may have used one too. Put on one zero, their energies agreed within 0.13 meV per atom in nine of ten, but about one magnetic run in fifty ended in another state."}, "notes": ["The moments are spins alone, and a site's is that within a sphere whose radius is about 0.4 of its atom's shortest bond.", "A label such as Mn1 counts that element's sites, in the structure's order.", "r²SCAN puts the magnetic metals Cr, Fe and Co too low in energy beside many of their compounds, so one that has been made can seem unstable, most of all where that element is among its competing phases.", "r²SCAN can give a metal moments that are too large, or that the real one lacks, and can choose the wrong order.", "r²SCAN's large moments on Mn made several metals' volumes over 5% too large in our tests."], "caution": "Some of these results are doubtful; see the notes after them.", "structure": {"cell": {"a": 2.932, "b": 4.103, "c": 8.209}, "sites": [["Mn", "1a", 0, 0, 0], ["Mn", "1b", 0, 0.5, 0.2586], ["Mn", "1c", 0.5, 0, 0.2472], ["Fe", "1a", 0, 0, 0.5087], ["Fe", "1b", 0, 0.5, 0.7579], ["Fe", "1c", 0.5, 0, 0.7459], ["Fe", "1d", 0.5, 0.5, 0.5105], ["Fe", "1d", 0.5, 0.5, 0.9948]], "relaxed_in": "r²SCAN", "starting_structure": "a calculated one from the Alexandria database"}, "values": {"magnetic_order": "antiferromagnetic", "kind_of_order_is_decided_in_this_method": true, "net_moment_μB_per_formula_unit": 0.0, "site_moments_μB": {"Mn1": [3.2, -3.2], "Mn2": [3.26, -3.26], "Mn3": [3.25, -3.25], "Fe1": [2.7, -2.7], "Fe2": [2.79, -2.79], "Fe3": [2.84, -2.84], "Fe4": [2.83, -2.83], "Fe5": [2.69, -2.69]}, "list_of_orders": [{"order": "the ground state's order (spins opposed in none of the Fe2–Fe5 pairs at 2.44 Å, all of the Mn1–Mn3 pairs at 2.50 Å, none of the Fe5–Mn1 pairs at 2.52 Å and all of the Mn2–Mn3 pairs at 2.52 Å)", "energy_meV_per_magnetic_atom": -132}, {"order": "spins opposed in all of the Fe2–Fe5 pairs at 2.44 Å, all of the Mn1–Mn3 pairs at 2.50 Å, none of the Fe5–Mn1 pairs at 2.52 Å and all of the Mn2–Mn3 pairs at 2.52 Å", "energy_meV_per_magnetic_atom": -94}, {"order": "spins opposed in none of the Fe2–Fe5 pairs at 2.44 Å, all of the Mn1–Mn3 pairs at 2.50 Å, none of the Fe5–Mn1 pairs at 2.52 Å and none of the Mn2–Mn3 pairs at 2.52 Å", "energy_meV_per_magnetic_atom": -75}, {"order": "parallel spins", "energy_meV_per_magnetic_atom": 0}, {"order": "Fe opposed to Mn (spins opposed in none of the Fe2–Fe5 pairs at 2.44 Å, none of the Mn1–Mn3 pairs at 2.50 Å, all of the Fe5–Mn1 pairs at 2.52 Å and none of the Mn2–Mn3 pairs at 2.52 Å)", "energy_meV_per_magnetic_atom": 6.8}]}, "ground_state": {"method": "r²SCAN", "program": "dft", "energy_above_hull_meV_per_atom": 64}, "notes_on_the_results": {"notes": ["By their coarse meshes of k-points, the list's energies can be several meV off.", "The crystal's relaxation moved far from the starting structure.", "Spins are parallel out to 2.44 Å, and opposed in all of the Mn1–Mn3 pairs at 2.50 Å and in none of the Fe2–Fe4 pairs at 2.50 Å.", "This is the lowest state found from 69 collinear starts. The list's distances and energies, per Mn or Fe atom, are from rougher runs with fewer k-points, on one structure close to the final one. With the two compared states relaxed and with the full k-points, this state lies 77 meV per Mn or Fe atom below the state that parallel spins led to. Some spins of a parallel start turned over by themselves, so there is no relaxed parallel state to compare with. The list leaves out further states, from −73 up."]}}